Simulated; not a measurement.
{"formula": "FeInCrF6", "space_group": "C2", "property": "phonon spectrum", "method": {"name": "harmonic phonons by finite displacements in r²SCAN+U", "program": "Our DFT code for the forces and phonopy 4.13 for the interpolation, with our own scripts for the force constants and sums", "known_error": "In our tests of r²SCAN, 11 of 136 crystals with a measured structure had an imaginary mode, and in 7 crystals whose lowest mode was at 20i to 73i cm⁻¹, VASP's lay within 9 cm⁻¹ of it."}, "notes": ["The force constants are from frozen waves at 6 distinct wavevectors, on a superlattice that is at least 10 Å across.", "The LO–TO splitting is from Born charges and ε∞ found by perturbation theory in our DFT code with PBEsol+U, on the crystal as relaxed in PBEsol+U, with a U of 2.8 eV on Cr and 3.5 eV on Fe, so the longitudinal modes and the highest frequency are less sure than the rest.", "The optical frequencies at Γ are without the shift of the longitudinal modes.", "The zone's boundary is listed only where a wave doubles the cell.", "The dispersion's lines are in the reciprocal axes of the conventional cell, and run from Γ up to the wave that doubles the primitive cell. A point with * is interpolated, which is least sure for the lowest branches, and can make a real mode imaginary. At ζ = 0 the longitudinal modes have their shift for that direction.", "A negative frequency is an imaginary one.", "Wavevectors q are in the reciprocal axes of the conventional cell. After ≡ comes the shortest equivalent one.", "The remaining notes are on the crystal's structure and ground state.", "The crystal's structure is within 0.1 Å of space group P312.", "In our tests on five chlorides and bromides, the gap in r²SCAN with a U was up to 1.5 eV too narrow. We have tested no fluoride, whose gap may be several eV too narrow.", "r²SCAN+U can choose the wrong magnetic order, or give one to a crystal that really has none.", "With a U, an order of the d orbitals can distort a crystal far more than it really does."], "caution": "Some of these results are doubtful; see the notes after them.", "structure": {"cell": {"a": 5.353, "b": 9.336, "c": 5.893, "beta": 90.18}, "sites": [["Fe", "2a", 0, 0, 0], ["In", "2b", 0, 0.6639, 0.5], ["Cr", "2a", 0, 0.3327, 0], ["F", "4c", 0.1257, 0.1765, 0.8201], ["F", "4c", 0.1631, 0.4732, 0.8163], ["F", "4c", 0.1975, 0.8448, 0.8243]], "relaxed_in": "r²SCAN+U (U = 2.5 eV on Fe and 1 eV on Cr)", "starting_structure": "a calculated one from the Alexandria database"}, "values": {"has_imaginary_modes": true, "most_imaginary_frequency_cm-1": -90, "most_imaginary_at": "q = (1, 0, 0) ≡ (0, 1, 0)", "highest_frequency_cm-1": 572, "optical_frequencies_at_gamma_cm-1": [-27, 56, 56, 69, 115, 125, 135, 170, 192, 205, 207, 259, 270, 277, 328, 359, 377, 402, 402, 413, 495, 499, 502, 512], "highest_longitudinal_frequency_at_gamma_cm-1": 568, "frequencies_at_zone_boundary_cm-1": {"q = (1, 0, 0) ≡ (0, 1, 0)": [-90, 30, 42, 51, 58, 75, 84, 127, 149, 162, 178, 183, 186, 234, 247, 262, 292, 317, 351, 385, 409, 416, 426, 487, 500, 515, 565], "q = (1/2, 1/2, 1/2)": [-54, 34, 38, 46, 64, 74, 81, 118, 148, 157, 170, 178, 195, 205, 258, 266, 304, 320, 366, 378, 398, 409, 434, 495, 508, 516, 534], "q = (1, 0, 1/2) ≡ (0, 1, 1/2)": [-49, 35, 41, 46, 50, 72, 79, 126, 146, 156, 171, 181, 189, 231, 258, 264, 288, 322, 356, 386, 399, 415, 434, 487, 510, 511, 537], "q = (1/2, 1/2, 0)": [-4, 36, 41, 53, 59, 73, 84, 127, 142, 163, 174, 179, 194, 205, 256, 263, 301, 315, 364, 383, 401, 419, 422, 491, 501, 516, 560], "q = (0, 0, 1/2)": [35, 38, 44, 44, 66, 76, 96, 124, 125, 134, 186, 189, 205, 208, 267, 268, 277, 338, 354, 373, 401, 410, 418, 490, 494, 510, 572]}, "dispersion_cm-1": {"(ζ, 0, 0)": {"ζ = 0": [-9, 0, 0, 0, 56, 57, 80, 115, 125, 135, 170, 192, 205, 216, 259, 274, 277, 329, 377, 384, 402, 411, 413, 499, 501, 512, 559], "ζ = 1/2*": [-20, 44, 51, 54, 65, 67, 82, 122, 149, 162, 166, 178, 188, 215, 245, 275, 299, 316, 366, 380, 399, 413, 424, 490, 513, 521, 550], "ζ = 1": [-90, 30, 42, 51, 58, 75, 84, 127, 149, 162, 178, 183, 186, 234, 247, 262, 292, 317, 351, 385, 409, 416, 426, 487, 500, 515, 565]}, "(0, ζ, 0)": {"ζ = 0": [-27, 0, 0, 0, 56, 69, 75, 115, 125, 135, 170, 193, 207, 210, 268, 270, 279, 328, 359, 401, 402, 403, 419, 495, 502, 509, 568], "ζ = 1/2*": [-77, 9, 40, 54, 58, 69, 97, 104, 129, 145, 185, 190, 211, 213, 243, 272, 287, 322, 352, 391, 408, 412, 423, 491, 500, 512, 566], "ζ = 1": [-90, 30, 42, 51, 58, 75, 84, 127, 149, 162, 178, 183, 186, 234, 247, 262, 292, 317, 351, 385, 409, 416, 426, 487, 500, 515, 565]}, "(0, 0, ζ)": {"ζ = 0": [-27, 0, 0, 0, 56, 69, 105, 120, 125, 135, 183, 192, 205, 207, 259, 270, 277, 337, 359, 377, 402, 402, 413, 496, 499, 512, 563], "ζ = 1/4*": [21, 23, 35, 44, 53, 69, 103, 121, 125, 135, 183, 191, 205, 208, 263, 269, 277, 338, 356, 375, 402, 406, 416, 492, 497, 511, 568], "ζ = 1/2": [35, 38, 44, 44, 66, 76, 96, 124, 125, 134, 186, 189, 205, 208, 267, 268, 277, 338, 354, 373, 401, 410, 418, 490, 494, 510, 572]}}, "density_of_states": {"bin_width_cm-1": 40, "percent_of_modes": [4, 15, 6, 8, 10, 6, 7, 5, 4, 7, 9, 0, 11, 4, 0], "percent_imaginary": 3.5}, "mean_frequency_cm-1": null, "zero_point_energy_meV_per_atom": null, "vibrational_entropy_J_per_K_mol_atoms": null, "isochoric_heat_capacity_J_per_K_mol_atoms": null}, "ground_state": {"method": "r²SCAN+U", "program": "our DFT code", "energy_above_hull_meV_per_atom": 43, "magnetic_order": "ferromagnetic", "kind_of_order_is_decided_in_this_method": false}, "notes_on_the_results": {"notes": ["There are imaginary modes at 5 of the 6 wavevectors that were calculated. The lowest calculated mode is 90i cm⁻¹ at the zone-boundary point q = (1, 0, 0) ≡ (0, 1, 0). It has 72% of its kinetic energy on F and 16% on In. F moves furthest. So the crystal would distort at 0 K, unless zero-point motion prevents it. Heat can make such a structure stable, which harmonic phonons can't show.", "The sums over the modes don't count as values, since they need every mode to be real. With every imaginary mode, which is 3.5% of all, taken as a real one of the same size, the sums over the zone give a mean frequency of 250 cm⁻¹, a zero-point energy of 46.5 meV per atom, and at 298 K an entropy of 29.9 and a heat capacity of 21.4 J/(K·mol of atoms). The lowest gap in the spectrum runs from 338 to 350 cm⁻¹.", "The forces are those of its calculated ferromagnetic order at 0 K.", "Its d or f orbitals are ordered, and how its modes split depends on which of their states the search found.", "The remaining notes are on the crystal's structure and ground state.", "The crystal's relaxation began in space group P312 with 9 atoms in the primitive cell, and didn't keep that symmetry.", "The magnetic order is undecided, since the lowest states are too close to rank with confidence.", "The gap depends on the order: in r²SCAN+U and on the same k-points, another state, with opposed spins and no net moment, has a gap that is 0.15 eV wider."]}, "run_times": {"this_property": ["Our DFT code, r²SCAN+U single point (9 atoms, 192 k-points, spin-polarised): 45 s on 4 vCPUs (AMD EPYC).", "Our DFT code, r²SCAN+U single point, 127 runs (spin-polarised): from 20 s (9 atoms, 192 k-points) to 69 s (18 atoms, 96 k-points) on 16 vCPUs (AMD EPYC), summing to 94 min.", "Our DFT code, PBEsol+U single point, 4 runs (9 atoms, spin-polarised): from 8 s (36 k-points, light settings) to 19 s (60 k-points) on 4 vCPUs (AMD EPYC), summing to 49 s.", "Our DFT code, PBEsol+U search for the lowest filling of the orbitals, 2 runs (9 atoms, 3×3×3 k-mesh, spin-polarised, light settings): 9 to 72 s each on 4 vCPUs (AMD EPYC).", "Our DFT code, PBEsol+U relaxation (9 atoms, 60 k-points, spin-polarised, 7 steps): 35 s on 4 vCPUs (AMD EPYC).", "Our DFT code, PBEsol+U relaxation (9 atoms, 300 k-points, spin-polarised, 2 steps): 12 s on 16 vCPUs (AMD EPYC).", "Our DFT code, PBEsol+U single point with band energies (9 atoms, 300 k-points, bands at 117 k-points, spin-polarised): 20 s on 16 vCPUs (AMD EPYC).", "Our DFT code, PBEsol+U single point with band energies, 2 runs (9 atoms, 300 k-points, spin-polarised): 39 s (bands at 19 k-points) and 46 s (bands at 34 k-points) on 4 vCPUs (AMD EPYC).", "Our DFT code, PBEsol+U DFPT permittivity and Born charges with their ground state (9 atoms, 90 k-points, 144-point k-mesh for the field's response in a reduced basis, 288-point k-mesh for the sum of the electric susceptibility, spin-polarised): 2.5 min on 16 vCPUs (AMD EPYC).", "phonopy, phonon spectrum and thermal properties from given force constants (9 atoms): 4 s on 4 vCPUs (AMD EPYC).", "phonopy, phonon density of states from given force constants (9 atoms): 3 s on 4 vCPUs (AMD EPYC).", "phonopy, phonon dispersion from given force constants (9 atoms): 2 s on 4 vCPUs (AMD EPYC).", "Together these used 26 vCPU-hours."]}}